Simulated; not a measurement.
{"formula": "AgMg2PuO6", "space_group": "R3", "property": "magnetic ground state among collinear orders", "method": {"name": "r²SCAN", "program": "dft", "known_error": "On compounds of Ce, Yb and the actinides in our tests, it told rightly whether a magnet has a net moment or is an antiferromagnet in 29 of 41, and gave moments to 30 of 43 that have no magnetic order."}, "notes": ["The moments are spins alone, and a site's is that within a sphere whose radius is about 0.4 of its atom's shortest bond.", "A label such as O1 counts that element's sites, in the structure's order.", "The values with spin–orbit coupling rest on a further run, with no atom moved and the spins started along c. All the others leave it out. A small change in an actinide's spin doesn't show that the coupling matters little.", "A partly filled 5f shell has several states in r²SCAN, and a calculation can end in one that is up to 0.1 eV per atom above the lowest, with another gap and another ranking of the magnetic orders.", "The moments on plutonium are the spins alone, without the orbital moment, which opposes the spin and is usually as large or larger. The real moments on plutonium, and their order, may be quite different, or they may vanish.", "r²SCAN puts the filled 5f levels of plutonium too high and the empty ones too low, so the real gap may be much wider than r²SCAN's, as it was by 1.5 to 2 eV in our tests of three dioxides.", "With spin–orbit coupling a gap in r²SCAN is usually too narrow, so it needn't be nearer the real one than the gap without."], "caution": "Some of these results are doubtful; see the notes after them.", "values": {"magnetic_order": "antiferromagnetic", "kind_of_order_is_decided_in_this_method": false, "net_moment_μB_per_formula_unit": 0.0, "site_moments_μB": {"Pu": [1.27, -1.27], "O1": [0.07, -0.07], "O2": [0.08, -0.08]}, "with_spin_orbit": {"sizes_of_spin_moments_μB": {"Pu": 1.14}}, "without_it_on_the_same_k_points": {"sizes_of_spin_moments_μB": {"Pu": 1.27}}, "list_of_orders": [{"order": "the ground state's order (spins opposed in none of the Pu–Pu pairs at 5.38 Å and all at 5.79 Å)", "energy_meV_per_magnetic_atom": -0.3}, {"order": "parallel spins", "energy_meV_per_magnetic_atom": 0}, {"order": "spins opposed in 2/3 of the Pu–Pu pairs at 5.38 Å and 1/3 at 5.79 Å", "energy_meV_per_magnetic_atom": 0.2}, {"order": "spins opposed in 2/3 of the Pu–Pu pairs at 5.38 Å and 2/3 at 5.79 Å", "energy_meV_per_magnetic_atom": 0.4}]}, "structure": {"cell": {"a": 5.382, "c": 14.642}, "sites": [["Ag", "3a", 0, 0, 0], ["Mg", "3a", 0, 0, 0.2056], ["Mg", "3a", 0, 0, 0.7244], ["Pu", "3a", 0, 0, 0.521], ["O", "9b", 0.0056, 0.3325, 0.1199], ["O", "9b", 0.0713, 0.7094, 0.2751]], "relaxed_in": "r²SCAN", "starting_structure": "a calculated one from the Alexandria database"}, "ground_state": {"method": "r²SCAN", "program": "dft", "energy_above_hull_meV_per_atom": 73}, "notes_on_the_results": {"notes": ["By their coarse meshes of k-points, the list's energies can be several meV off.", "The lowest orders that were compared lie within 1 meV per magnetic atom of each other, so in this method the crystal would order only below about 10 K, if at all, unless other pairs of spins couple more strongly.", "The magnetic order is undecided, since the lowest states are too close to rank with confidence. One of them has a net moment of 1.0 μB per formula unit, and the values are for another. Spins are parallel out to 5.38 Å, and opposed in all of the Pu–Pu pairs at 5.79 Å and in all at 7.90 Å. The spins form alternating (001) layers, 4.9 Å apart.", "This is the lowest state found from five collinear starts. The list's distances and energies, per Pu, are from rougher runs with fewer k-points, on the structure relaxed from parallel spins. With the full k-points, and relaxed only where that promised a gain, this state lies 0.3 meV per Pu below parallel spins. Relaxing this order promised next to no gain, so its structure is the one to which the parallel start relaxed. The gap depends on the order: in r²SCAN and on the same k-points, another state, with a net moment of 1.0 μB per formula unit, has a gap that is 0.13 eV narrower. The list leaves out the state without moments, which lies at +641."]}}